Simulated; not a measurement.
{"material": "Os(0001) on Na₂O(111) (antifluorite structure)", "family": "metal films on oxides and halides", "design": {"metal": "Os(0001)", "substrate": "Na2O(111)"}, "interface": "Os(0001) on Na₂O(111) (antifluorite structure)", "metal_structure": "hcp", "model": "A clean film on a clean face, at 0 K. It is strained to a common cell with at least six of its atoms to a layer, and never to a smaller one or a multiple of that, even where the two lattices match, so it usually meets the face at many different sites. The work of adhesion is the work to part them, or twice the metal's surface energy if that is less. The contact angle follows from it by the Young–Dupré equation.", "method": "r²SCAN+rVV10 with PAW at 450 eV, in the DFT code. The learned potential PET-MAD searched for the face's reconstruction and the film's placing, and DFT relaxed the lowest that it found, with the ceramic's lower half held and the film's outer layers rigid. There is no dipole correction. Each material's crystal and surface energy, and an insulator's band edges, were calculated once beforehand, and aren't among this design's timed runs.", "check_against_measurements": {"summary": "The work of adhesion was compared with published wetting, mostly read at second hand (Harding 1970, Ogino 1973, Li 1992, Gladkikh 2015, and others). Nearly all is of liquid drops, whose works were divided by 0.78, the median ratio of the liquids' measured tensions to the calculated surface energies. On 46 pairs, changes were 0.73 J/m² off, against 0.84 for predicting none, but changes of substrate alone were no better than predicting none, and Fe, Co and Ni on silica came out about 1 J/m² too low. So the least change is supported only for a change of metal. A single contact angle, fitted to all pairs, does better, at 0.60. Pairs that reacted in the laboratory were left out, though some are allowed here, such as Ti on MgO. The angle was not scored, and the height and the barrier are unchecked. Three pairs that were found later, on Y₂O₃ and BaTiO₃, were missed by 0.4 to 0.6 J/m², and leave those figures nearly as they are. Only 16 of the listed crystals were compared, so the rest are unchecked, as are films of Sb, Bi and compounds.", "properties": {"work of adhesion": {"bar": "missed, with an error in a change of 0.73 J/m² where at most 0.45 was allowed, and 73% of signs right where 80% were needed", "least_change_taken_as_resolved": "0.8 J/m²"}}, "failed": {"a work of adhesion's change between two substrates": "an error in a change of 0.68 J/m², against a bar of 0.45 and 0.60 for predicting no change"}}, "known_limit": "The work to part is the strained film's, while the metal's surface energy is the unstrained one. The contact angle, the cap on the work of adhesion and any interface energy therefore mix the two, and may be biased where the strain changes the film's area by over 5%, as it does in this cell. The size of that bias wasn't calculated.", "work_of_adhesion_J_per_m2": 0.7, "work_to_part_J_per_m2": 0.7, "work_to_part_before_sides_relax_J_per_m2": 0.76, "work_to_part_by_PET_MAD_J_per_m2": 0.56, "given_back_as_sides_relax_J_per_m2": {"film": 0.01, "ceramic": 0.05}, "contact_angle_degrees": 144, "metal_surface_energy_J_per_m2": 3.64, "ceramic_surface_energy_mean_of_both_faces_J_per_m2": 0.49, "first_layer_above_highest_ceramic_atom_angstrom": 2.94, "first_layer_to_nearest_ceramic_atom": {"Os–Na": {"least_angstrom": 3.02, "mean_angstrom": 3.29, "film_atoms": 13, "film_atoms_near_the_least": 7, "near_means_within_angstrom": 0.35}, "Os–O": {"least_angstrom": 3.9, "mean_angstrom": 4.15, "film_atoms": 13, "film_atoms_near_the_least": 11, "near_means_within_angstrom": 0.35}}, "in_the_top_angstrom_of_a_cell_of_the_bare_face": "1 Na and 1 O", "area_angstrom2": 91.0, "film_principal_strains": [0.041, 0.041], "angle_as_laid_between_film_shortest_in_plane_bond_and_face_shortest_repeat_degrees": 5.2, "k_mesh": [3, 3, 1], "electron_barrier_with_HSE06_edges_eV": 2.54, "ceramic_HSE06_gap_on_its_mesh_eV": 3.55, "barrier_range_over_the_middle_atoms_eV": 0.1, "barrier_definition": "The bulk's HSE06 conduction edge, lined up on the electrostatic potential at the slab's middle atoms, less the slab's r²SCAN+rVV10 Fermi level. The range is the span of those atoms' line-ups. That span is between single sites of a thin, relaxed slab, and isn't the mean's error. In 173 test designs the innermost atoms alone moved the mean by at most about 0.25 eV.", "bulk_HSE06_and_r2SCAN_edges_seconds_on_16_CPUs": 11, "crystals": ["Na₂O is indexed in Fm-3m, with a = 5.478 Å, as DFT relaxed it. It started from the Crystallography Open Database's entry 1010876, which PET-MAD relaxed first."], "structure_relaxed_by_PET_MAD": {"cell_angstrom": [[-9.684, 3.354, 0.0], [-7.747, -6.709, 0.0], [0.0, 0.0, 28.372]], "elements": ["Na", "Na", "Na", "Na", "Na", "Na", "Na", "O", "O", "O", "O", "O", "O", "O", "Na", "Na", "Na", "Na", "Na", "Na", "Na", "Na", "Na", "Na", "Na", "Na", "Na", "Na", "O", "O", "O", "O", "O", "O", "O", "Na", "Na", "Na", "Na", "Na", "Na", "Na", "Na", "Na", "Na", "Na", "Na", "Na", "Na", "O", "O", "O", "O", "O", "O", "O", "Na", "Na", "Na", "Na", "Na", "Na", "Na", "Os", "Os", "Os", "Os", "Os", "Os", "Os", "Os", "Os", "Os", "Os", "Os", "Os", "Os", "Os", "Os", "Os", "Os", "Os", "Os", "Os", "Os", "Os", "Os", "Os", "Os", "Os", "Os", "Os", "Os", "Os", "Os", "Os", "Os", "Os", "Os", "Os", "Os", "Os", "Os", "Os", "Os", "Os", "Os", "Os", "Os", "Os", "Os", "Os", "Os", "Os", "Os"], "positions_angstrom": [[-9.685, -1.12, 5.5], [-7.748, 2.235, 5.5], [-5.812, -1.12, 5.5], [-11.622, -4.474, 5.5], [-1.938, -1.12, 5.5], [-7.748, -4.474, 5.5], [-13.558, -1.12, 5.5], [-11.622, -2.238, 6.307], [-9.685, 1.116, 6.307], [-7.748, -2.238, 6.307], [-5.812, 1.116, 6.307], [-3.875, -2.238, 6.307], [-9.685, -5.592, 6.307], [-15.495, -2.238, 6.307], [-13.558, -3.356, 7.095], [-11.622, -0.002, 7.095], [-9.685, -3.356, 7.095], [-7.748, -0.002, 7.095], [-5.812, -3.356, 7.095], [-3.875, -0.002, 7.095], [-9.685, 3.353, 7.095], [-11.62, -2.237, 8.681], [-9.684, 1.118, 8.681], [-7.747, -2.237, 8.681], [-5.81, 1.118, 8.681], [-3.874, -2.237, 8.681], [-9.684, -5.591, 8.681], [-15.494, -2.237, 8.681], [-13.557, -3.354, 9.472], [-11.62, -0.0, 9.472], [-9.684, -3.354, 9.472], [-7.747, -0.0, 9.472], [-5.81, -3.354, 9.472], [-3.873, -0.0, 9.472], [0.0, 0.0, 9.472], [-9.683, -1.114, 10.294], [-7.752, 2.231, 10.292], [-5.813, -1.115, 10.29], [-11.62, -4.475, 10.287], [-1.933, -1.125, 10.292], [-7.75, -4.48, 10.29], [-13.552, -1.121, 10.289], [-13.566, -3.356, 11.908], [-11.624, -0.007, 11.93], [-9.679, -3.348, 11.912], [-7.744, -0.003, 11.933], [-5.811, -3.358, 11.885], [-3.871, -0.009, 11.911], [-0.003, 0.001, 11.925], [-9.682, -1.124, 12.619], [-7.748, 2.238, 12.612], [-5.809, -1.13, 12.621], [-11.621, -4.475, 12.595], [-1.943, -1.121, 12.614], [-7.741, -4.469, 12.621], [-13.57, -1.12, 12.617], [-11.632, -2.276, 13.596], [-9.686, 1.117, 13.606], [-7.718, -2.268, 13.593], [-5.779, 1.125, 13.593], [-3.91, -2.246, 13.588], [-9.705, -5.569, 13.592], [-15.485, -2.212, 13.587], [-13.029, -3.548, 16.529], [-15.856, -3.311, 16.54], [-17.487, -5.61, 16.582], [-19.125, -7.912, 16.551], [-18.662, -3.043, 16.55], [-20.295, -5.346, 16.544], [-21.938, -7.677, 16.512], [-21.5, -2.784, 16.529], [-23.148, -5.077, 16.512], [-24.799, -7.429, 16.511], [-24.356, -2.522, 16.548], [-25.996, -4.822, 16.541], [-19.864, -0.435, 16.529], [-20.62, -8.622, 18.571], [-15.695, -1.652, 18.555], [-17.332, -3.969, 18.599], [-18.985, -6.299, 18.6], [-18.527, -1.392, 18.57], [-20.171, -3.715, 18.584], [-21.811, -6.041, 18.558], [-21.36, -1.139, 18.569], [-22.995, -3.464, 18.57], [-24.635, -5.787, 18.554], [-14.502, -4.234, 18.581], [-16.139, -6.565, 18.597], [-27.469, -5.529, 18.582], [-13.019, -3.546, 20.717], [-15.849, -3.288, 20.717], [-17.488, -5.61, 20.717], [-19.127, -7.933, 20.717], [-18.68, -3.03, 20.717], [-20.319, -5.352, 20.717], [-21.958, -7.675, 20.717], [-21.511, -2.772, 20.717], [-23.149, -5.094, 20.717], [-24.788, -7.417, 20.717], [-24.341, -2.514, 20.717], [-25.98, -4.836, 20.717], [-19.872, -0.45, 20.717], [-20.617, -8.621, 22.872], [-15.7, -1.654, 22.872], [-17.339, -3.976, 22.872], [-18.978, -6.298, 22.872], [-18.531, -1.396, 22.872], [-20.17, -3.718, 22.872], [-21.808, -6.04, 22.872], [-21.362, -1.138, 22.872], [-23.0, -3.46, 22.872], [-24.639, -5.782, 22.872], [-14.509, -4.234, 22.872], [-16.147, -6.556, 22.872], [-27.47, -5.524, 22.872]]}, "structure_relaxed_by_DFT": {"cell_angstrom": [[-9.684, 3.354, 0.0], [-7.747, -6.709, 0.0], [0.0, 0.0, 28.372]], "elements": ["Na", "Na", "Na", "Na", "Na", "Na", "Na", "O", "O", "O", "O", "O", "O", "O", "Na", "Na", "Na", "Na", "Na", "Na", "Na", "Na", "Na", "Na", "Na", "Na", "Na", "Na", "O", "O", "O", "O", "O", "O", "O", "Na", "Na", "Na", "Na", "Na", "Na", "Na", "Na", "Na", "Na", "Na", "Na", "Na", "Na", "O", "O", "O", "O", "O", "O", "O", "Na", "Na", "Na", "Na", "Na", "Na", "Na", "Os", "Os", "Os", "Os", "Os", "Os", "Os", "Os", "Os", "Os", "Os", "Os", "Os", "Os", "Os", "Os", "Os", "Os", "Os", "Os", "Os", "Os", "Os", "Os", "Os", "Os", "Os", "Os", "Os", "Os", "Os", "Os", "Os", "Os", "Os", "Os", "Os", "Os", "Os", "Os", "Os", "Os", "Os", "Os", "Os", "Os", "Os", "Os", "Os", "Os", "Os", "Os"], "positions_angstrom": [[-9.685, -1.12, 5.5], [-7.748, 2.235, 5.5], [-5.812, -1.12, 5.5], [-11.622, -4.474, 5.5], [-1.938, -1.12, 5.5], [-7.748, -4.474, 5.5], [-13.558, -1.12, 5.5], [-11.622, -2.238, 6.307], [-9.685, 1.116, 6.307], [-7.748, -2.238, 6.307], [-5.812, 1.116, 6.307], [-3.875, -2.238, 6.307], [-9.685, -5.592, 6.307], [-15.495, -2.238, 6.307], [-13.558, -3.356, 7.095], [-11.622, -0.002, 7.095], [-9.685, -3.356, 7.095], [-7.748, -0.002, 7.095], [-5.812, -3.356, 7.095], [-3.875, -0.002, 7.095], [-9.685, 3.353, 7.095], [-11.62, -2.237, 8.681], [-9.684, 1.118, 8.681], [-7.747, -2.237, 8.681], [-5.81, 1.118, 8.681], [-3.874, -2.237, 8.681], [-9.684, -5.591, 8.681], [-15.494, -2.237, 8.681], [-13.557, -3.354, 9.472], [-11.62, 0.0, 9.472], [-9.684, -3.354, 9.472], [-7.747, 0.0, 9.472], [-5.81, -3.354, 9.472], [-3.873, 0.0, 9.472], [0.0, 0.0, 9.472], [-9.683, -1.114, 10.268], [-7.751, 2.235, 10.268], [-5.81, -1.118, 10.27], [-11.62, -4.473, 10.27], [-1.934, -1.121, 10.268], [-7.748, -4.473, 10.27], [-13.556, -1.119, 10.27], [-13.565, -3.355, 11.896], [-11.627, -0.005, 11.91], [-9.679, -3.347, 11.896], [-7.739, -0.005, 11.907], [-5.811, -3.356, 11.889], [-3.87, -0.006, 11.897], [-0.001, 0.009, 11.91], [-9.68, -1.121, 12.605], [-7.746, 2.239, 12.605], [-5.805, -1.128, 12.622], [-11.62, -4.472, 12.608], [-1.94, -1.118, 12.603], [-7.743, -4.463, 12.623], [-13.569, -1.12, 12.62], [-11.627, -2.261, 13.573], [-9.68, 1.119, 13.538], [-7.724, -2.25, 13.576], [-5.79, 1.123, 13.576], [-3.9, -2.249, 13.571], [-9.7, -5.571, 13.573], [-15.493, -2.212, 13.575], [-13.02, -3.555, 16.512], [-15.863, -3.322, 16.518], [-17.493, -5.614, 16.554], [-19.122, -7.92, 16.529], [-18.675, -3.052, 16.528], [-20.293, -5.351, 16.522], [-21.94, -7.68, 16.49], [-21.507, -2.772, 16.513], [-23.153, -5.08, 16.488], [-24.804, -7.434, 16.486], [-24.363, -2.516, 16.526], [-26.005, -4.816, 16.517], [-19.883, -0.45, 16.512], [-20.625, -8.625, 18.541], [-15.702, -1.653, 18.528], [-17.34, -3.974, 18.564], [-18.987, -6.303, 18.565], [-18.532, -1.395, 18.54], [-20.176, -3.718, 18.551], [-21.817, -6.044, 18.53], [-21.365, -1.141, 18.543], [-23.001, -3.467, 18.54], [-24.64, -5.79, 18.527], [-14.508, -4.236, 18.549], [-16.146, -6.565, 18.562], [-27.473, -5.532, 18.55], [-13.022, -3.55, 20.636], [-15.853, -3.292, 20.636], [-17.492, -5.614, 20.636], [-19.13, -7.936, 20.636], [-18.683, -3.033, 20.636], [-20.322, -5.356, 20.636], [-21.961, -7.678, 20.636], [-21.514, -2.775, 20.636], [-23.153, -5.098, 20.636], [-24.792, -7.42, 20.636], [-24.344, -2.517, 20.636], [-25.983, -4.84, 20.636], [-19.875, -0.453, 20.636], [-20.62, -8.624, 22.792], [-15.704, -1.657, 22.792], [-17.343, -3.98, 22.792], [-18.981, -6.302, 22.792], [-18.534, -1.399, 22.792], [-20.173, -3.722, 22.792], [-21.812, -6.044, 22.792], [-21.365, -1.141, 22.792], [-23.004, -3.464, 22.792], [-24.642, -5.786, 22.792], [-14.512, -4.238, 22.792], [-16.151, -6.56, 22.792], [-27.473, -5.528, 22.792]]}, "run_times": ["search of a film's placings with PET-MAD (115 atoms): 100 s on 16 vCPUs (AMD EPYC).", "r²SCAN+rVV10 relaxation of a slab, 5 runs (52 to 115 atoms): 27 to 539 s each on 16 vCPUs (AMD EPYC, Intel Xeon).", "r²SCAN+rVV10 levels of a slab (115 atoms): 152 s on 16 vCPUs (Intel Xeon)."]}